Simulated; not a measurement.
{"formula": "ScZr2Mn", "space_group": "I4/mmm", "property": "orbital make-up of the electronic states", "method": {"name": "r²SCAN, with Löwdin's projections of the states", "program": "our DFT code", "known_error": "In our tests on 61 crystals, our DFT code and VASP agreed within 0.05 eV on a centre and 1 point on a share nine times in ten, but another choice of orbitals often changes a share by 10 to 60% of itself, and typically moves a centre by 0.1 eV, or by 0.3 for an early metal's d and 0.7 for a metal's p."}, "notes": ["Our DFT code projects the states on free atoms' orbitals, made orthogonal by Löwdin's method, and our own script averages over energy, so counts and shares are approximate.", "A shell's centre is the mean energy of the middle 80% of its filled states, over all its element's atoms, and its marks are the means around their 10% and 90% points. Its count includes its share of the bonds, so a formally empty shell has one too.", "Energies are from the Fermi level, and states are counted down to −12 eV, or −17 for Sc 3d and Zr 4d. A shell may have gaps between its marks, so its centre is a mean and needn't be a level. Weight in a distant band can pull a mark far out, and the centre too.", "Densities of states are of both spins, and are converged to about 5%, except beside narrow peaks and in dips. Those at the Fermi level are averaged over about 0.1 eV, so beside a steep edge they take in its tail.", "The rest of the states lies in shells that aren't named, such as most elements' outer s, or in no orbital, as between the atoms. Most metals' empty p shells aren't projected on, so their neighbours' counts and shares take in part of that weight.", "The d shell of Sc is wide enough to take in part of the neighbours' states, so its weight in the filled states and at the Fermi level can be too high.", "The remaining notes are on the crystal's structure and ground state.", "r²SCAN can give a metal moments that are too large, or that the real one lacks, and can choose the wrong order."], "caution": "The crystal's structure or ground state is in some doubt; see the notes after the results.", "structure": {"cell": {"a": 4.384, "c": 8.88}, "sites": [["Sc", "2a", 0, 0, 0], ["Zr", "4d", 0, 0.5, 0.25], ["Mn", "2b", 0, 0, 0.5]], "relaxed_in": "r²SCAN", "starting_structure": "a calculated one from the Alexandria database"}, "values": {"filled_shells": {"Sc 3d": {"electrons_per_atom": 1.8, "centre_eV": -1.19, "lower_mark_eV": -2.9, "upper_mark_eV": -0.3}, "Zr 4d": {"electrons_per_atom": 3.3, "centre_eV": -1.19, "lower_mark_eV": -3.0, "upper_mark_eV": -0.2}, "Mn 3d": {"electrons_per_atom": 5.5, "centre_eV": -2.91, "lower_mark_eV": -3.4, "upper_mark_eV": -1.1}}, "states_at_the_fermi_level_per_eV_per_atom": 1.05, "mean_states_per_eV_per_atom_in_ranges_from_the_fermi_level": {"−1.5 to 0 eV": 1.29, "−0.3 to 0 eV": 1.2, "0 to 0.3 eV": 0.81, "0 to 1.5 eV": 1.06}, "shares_at_the_fermi_level_percent": {"Zr 4d": 54, "Sc 3d": 16, "Mn 3d": 8, "the rest": 22}, "states_at_the_fermi_level_per_eV_per_atom_of_its_element": {"Sc 3d": 0.69, "Zr 4d": 1.13, "Mn 3d": 0.35}}, "ground_state": {"method": "r²SCAN", "program": "our DFT code", "energy_above_hull_meV_per_atom": 103, "magnetic_order": "antiferromagnetic"}, "notes_on_the_results": {"notes": ["Within 1.5 eV of the Fermi level the density of states, per eV and atom and averaged over about 0.1 eV, is highest (2.01) at the upper end of that range. Within 1.5 eV of the Fermi level it is lowest (0.63) at +0.45 eV.", "The remaining notes are on the crystal's structure and ground state.", "The crystal's relaxation moved far from the starting structure.", "The crystal's relaxation began in space group Immm with 4 atoms in the primitive cell, and ended within 0.03 Å of the higher symmetry of space group I4/mmm."]}, "run_times": {"this_property": ["Our DFT code, r²SCAN single point with density of states (8 atoms, 256 k-points, 1,800-point k-mesh for the density of states, spin-polarised): 14 s on 16 vCPUs (AMD EPYC)."]}}